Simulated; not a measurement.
{"formula": "NaPd3O4", "space_group": "Pm-3n", "property": "relaxed structure and formation energy", "method": {"name": "r²SCAN", "program": "dft", "known_error": "On oxides and halides in our tests, it missed measured formation enthalpies by 0.07 eV per atom and volumes by 1% on average. Its competing phases and elements may have used any of our builds. Put on one zero, their energies agreed within 0.13 meV per atom in nine of ten, but about one magnetic run in fifty ended in another state."}, "notes": ["A learned potential took the relaxation's first steps, and DFT finished it. No distortion of lower symmetry was looked for, except any that an order of spins or orbitals brings, so the crystal may be unstable against one.", "The hull is built from a list of measured and predicted phases of these elements, in the same method. Most of those were relaxed by a learned potential and then loosely by DFT, which in a few left the potential's cell as it was.", "In our tests the cohesive energies of 22 transition metals missed by 0.4 eV per atom on average, and a compound carries its elements' errors in proportion.", "The states at the Fermi level are averaged over about 0.1 eV.", "The formation energy is relative to bcc Na, fcc Pd (ferromagnetic in r²SCAN, unlike the real metal; the moments lower that metal by about 10 meV per Pd atom) and O₂ molecules.", "Our list of phases has no other structure of this formula, so none was compared."], "structure": {"cell": {"a": 5.666}, "sites": [["Na", "2a", 0, 0, 0], ["Pd", "6c", 0.25, 0, 0.5], ["O", "8e", 0.25, 0.25, 0.25]], "relaxed_in": "r²SCAN", "before_relaxation": {"source": "a calculated one from the Materials Project", "space_group": "Pm-3n", "cell": {"a": 5.669}, "sites": [["Na", "2a", 0, 0, 0], ["Pd", "6c", 0.25, 0, 0.5], ["O", "8e", 0.25, 0.25, 0.25]]}}, "values": {"formation_energy_eV_per_atom": -0.891, "energy_above_hull_meV_per_atom": 0, "cohesive_energy_eV_per_atom": 3.98, "band_gap_eV": 0.0, "states_at_fermi_level_per_eV_per_atom": 0.31, "unenhanced_sommerfeld_coefficient_mJ_per_K2_per_mol_of_atoms": 0.73, "density_g_per_cm3": 7.42, "volume_Å3_per_atom": 11.37, "magnetic_order": "none", "list_of_orders": [{"order": "parallel spins", "energy_meV_per_magnetic_atom": -2.3}, {"order": "no moments", "energy_meV_per_magnetic_atom": 0}], "dimensions_of_bonding": 3, "is_polar": false, "nearest_neighbours_Å": {"Pd–O": 2.0, "Na–O": 2.45}, "neighbours": {"Na": "8 O at 2.45 Å [NaO₈ cube]", "Pd": "4 O at 2.00 Å and 2 Pd at 2.83 Å [PdO₄ square]", "O": "3 Pd at 2.00 Å and 2 Na at 2.45 Å"}, "shortest_distances_of_other_pairs_Å": {"Na–Pd": 3.17}, "lowest_mixture_of_other_formulas": [{"formula": "PdO", "space_group": "P4_2/mmc", "share_of_atoms": 0.625, "formation_energy_eV_per_atom": -0.586, "structure_is_from": "the Materials Project"}, {"formula": "Na2PdO3", "space_group": "Fddd", "share_of_atoms": 0.375, "formation_energy_eV_per_atom": -1.252, "structure_is_by_analogy": true}], "energy_above_that_mixture_meV_per_atom": -56}, "notes_on_the_results": {"notes": ["Through its 8 O, Na shares edges with 12 Pd, and corners with 8 Na. Through its 4 O, Pd shares edges with 4 Na, and corners with 8 Pd (Pd–O–Pd 120°).", "The relaxed crystal is itself among the listed phases, one from the Materials Project, and the Materials Project or the COD lists a sample in its space group.", "This is the lowest state found from seven collinear starts. The list's distances and energies, per Pd, are from rougher runs with fewer k-points, on the structure relaxed from parallel spins. With the two compared states relaxed and with the full k-points, the lowest of them loses its moments."]}, "run_times": {"relaxation_and_ground_state": ["r²SCAN single point, 14 runs (16 atoms): from 6 s (108 k-points, light settings) to 28 s (500 k-points, spin-polarised) on 4 vCPUs (AMD EPYC), summing to 3.7 min.", "r²SCAN single point, 3 runs (32 atoms, spin-polarised, light settings): from 9 s (4×4×4 k-mesh) to 15 s (54 k-points) on 16 vCPUs (AMD EPYC), summing to 34 s.", "r²SCAN relaxation, 2 runs (16 atoms, 256 k-points, spin-polarised, 4 steps): 9 to 10 s each on 16 vCPUs (AMD EPYC).", "r²SCAN single point with band energies, 2 runs (16 atoms, 256 k-points, bands at 55 k-points): 16 to 18 s each on 4 vCPUs (AMD EPYC).", "Together these used 31 vCPU-minutes."]}}